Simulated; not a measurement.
{"formula": "La3InTe2", "space_group": "Immm", "property": "surface energy and work function", "of": {"face": "(0 1 1)", "termination": "half a plane of La, with Te at 0.99 Å, La at 1.97 Å and In at 2.95 Å beneath it as cut"}, "method": {"name": "r²SCAN+rVV10 on a slab", "program": "dft", "known_error": "In our r²SCAN tests, work functions were 0.2 eV too low on average and up to 0.7 (37 faces of 16 crystals), and five elements' mean surface energies within 21% of measurement; compounds' are untested."}, "notes": ["The surface stress is rough: in our test on one face of a metal, it went from 0.8 to 1.9 N/m with the mesh and the thickness.", "The cut leaves half of one plane on each side, and a face that ends in a whole plane can have very different values.", "The cut breaks 11.5 La–Te (3.25 to 3.26 Å) and 2.9 La–In (3.25 Å) bonds per nm², for the two new faces together.", "The slab is bare and stoichiometric. A learned potential (PET-OMat) chose its cut and starting positions, from which r²SCAN+rVV10 relaxed it. A reconstruction may have been missed, and no other thickness was tried.", "The values leave out spin–orbit coupling."], "values": {"surface_energy_J_per_m2": 1.01, "work_function_eV": 2.54, "tensile_surface_stress_averaged_over_directions_N_per_m": 0.2, "outer_atoms_move_out_from_slab_middle_A": {"La": -0.36}}, "structure": {"cell": {"a": 4.497, "b": 6.496, "c": 14.111}, "sites": [["La", "2a", 0, 0, 0], ["La", "4i", 0, 0, 0.3338], ["In", "2d", 0.5, 0, 0.5], ["Te", "4j", 0.5, 0, 0.1677]], "relaxed_in": "r²SCAN+rVV10", "starting_structure": "a calculated one from the Alexandria database", "slab": {"atoms": 36, "thickness_A": 17.7, "surface_cell": {"a": 8.09, "b": 8.99, "gamma": 106.1}}}, "ground_state": {"method": "r²SCAN+rVV10", "program": "dft", "energy_above_hull_meV_per_atom": 26, "magnetic_order": "none"}, "notes_on_the_results": {"notes": ["Another cut of this face gives 1.04 J/m², as the mean of its two sides."]}, "run_times": {"this_property": ["The learned potential PET-OMat, first guess at the structure, which DFT may not use (6 atoms): 7 s on 4 vCPUs (Intel Xeon).", "The learned potential PET-OMat, screening and relaxations of candidate slabs, 3 runs (at most 112 atoms): from 33 s (1 face) to 3.8 min (14 faces) on 16 vCPUs, summing to 5.0 min.", "r²SCAN+rVV10 relaxation in a fixed cell, 4 runs (cell with vacuum): from 11 s (12 atoms, 54 k-points, 4 steps) to 2.2 min (36 atoms, 25 k-points, 5 steps) on 16 vCPUs, summing to 4.9 min.", "r²SCAN+rVV10 single point, 7 runs: from 10 s (12 atoms, 117 k-points, cell with vacuum) to 2.4 min (36 atoms, 49 k-points, cell with vacuum) on 16 vCPUs, summing to 7.6 min.", "r²SCAN+rVV10 single point (6 atoms, 1,620 k-points): 86 s on 4 vCPUs (AMD EPYC).", "Together these used 4.8 vCPU-hours.", "These runs were for 4 cuts of its faces together."]}}